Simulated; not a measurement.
{"formula": "NbWCrMn", "space_group": "F-43m", "property": "relaxed structure and formation energy", "method": {"name": "r²SCAN", "program": "dft", "known_error": "On alloys and other crystals with few anions or none in our tests, it missed measured formation enthalpies by 0.05 eV per atom and volumes by 1.5% on average. Its competing phases and elements may have used any of our builds. Put on one zero, their energies agreed within 0.13 meV per atom in nine of ten, but about one magnetic run in fifty ended in another state."}, "notes": ["A learned potential took the relaxation's first steps, and DFT finished it. No distortion of lower symmetry was looked for, except any that an order of spins or orbitals brings, so the crystal may be unstable against one.", "The values with spin–orbit coupling rest on a further run, with no atom moved. All the others leave it out.", "The hull is built from a list of measured and predicted phases of these elements, in the same method. Most of those were relaxed by a learned potential and then loosely by DFT, which in a few left the potential's cell as it was.", "In our tests the cohesive energies of 22 transition metals missed by 0.4 eV per atom on average, and a compound carries its elements' errors in proportion.", "The states at the Fermi level are averaged over about 0.1 eV.", "Our list of phases has no other structure of this formula, so none was compared.", "r²SCAN puts the magnetic metals Cr, Fe and Co too low in energy beside many of their compounds, so one that has been made can seem unstable, most of all where that element is among its competing phases. In our tests, the formation energies of CoSb, Co₂P, Zr₂Co, HfCo₂, FeGe, FeSi and Cr₃Si lay about 0.1 to 0.2 eV per atom above measured ones, but those of Pt's alloys with Cr or Fe (CrPt₃, FePt, FePt₃ and Fe₃Pt) lay about as far below."], "structure": {"cell": {"a": 6.056}, "sites": [["Nb", "4a", 0, 0, 0], ["W", "4b", 0.5, 0.5, 0.5], ["Cr", "4c", 0.25, 0.25, 0.25], ["Mn", "4d", 0.75, 0.75, 0.75]], "relaxed_in": "r²SCAN", "before_relaxation": {"source": "a calculated one from the Alexandria database", "space_group": "F-43m", "cell": {"a": 6.094}, "sites": [["Nb", "4a", 0, 0, 0], ["W", "4b", 0.5, 0.5, 0.5], ["Cr", "4c", 0.25, 0.25, 0.25], ["Mn", "4d", 0.75, 0.75, 0.75]]}}, "values": {"formation_energy_eV_per_atom": 0.115, "energy_above_hull_meV_per_atom": 152, "cohesive_energy_eV_per_atom": 5.16, "band_gap_eV": 0.0, "states_at_fermi_level_per_eV_per_atom": 0.36, "unenhanced_sommerfeld_coefficient_mJ_per_K2_per_mol_of_atoms": 0.85, "density_g_per_cm3": 11.47, "volume_Å3_per_atom": 13.88, "magnetic_order": "none", "formation_energy_with_spin_orbit_eV_per_atom": 0.119, "band_gap_with_spin_orbit_eV": 0.0, "states_at_fermi_level_with_spin_orbit_per_eV_per_atom": 0.34, "dimensions_of_bonding": 3, "is_polar": false, "nearest_neighbours_Å": {"Nb–Mn": 2.62, "W–Cr": 2.62}, "neighbours": {"Nb": "4 Mn at 2.62 Å, 4 Cr at 2.62 Å and 6 W at 3.03 Å", "W": "4 Cr at 2.62 Å, 4 Mn at 2.62 Å and 6 Nb at 3.03 Å", "Cr": "4 W at 2.62 Å, 4 Nb at 2.62 Å and 6 Mn at 3.03 Å", "Mn": "4 Nb at 2.62 Å, 4 W at 2.62 Å and 6 Cr at 3.03 Å"}, "lowest_mixture_of_other_formulas": [{"formula": "NbMn2", "space_group": "Ama2", "share_of_atoms": 0.375, "formation_energy_eV_per_atom": -0.037}, {"formula": "NbW3", "space_group": "Fm-3m", "share_of_atoms": 0.25, "formation_energy_eV_per_atom": -0.062, "structure_is_by_analogy": true}, {"formula": "Cr", "share_of_atoms": 0.25}, {"formula": "NbW", "space_group": "Fd-3m", "share_of_atoms": 0.125, "formation_energy_eV_per_atom": -0.058, "structure_is_from": "OQMD"}], "energy_above_that_mixture_meV_per_atom": 152}, "notes_on_the_results": {"notes": ["The formation energy is relative to bcc Nb, bcc W, antiferromagnetic bcc Cr and antiferromagnetic δ-Mn (lower in r²SCAN than its usual form).", "No lower state came from starting with parallel or opposed spins."]}, "run_times": {"relaxation_and_ground_state": ["The learned potential PET-OMat, first guess at the structure, which DFT may not use (4 atoms): 9 s on 4 vCPUs (AMD EPYC).", "r²SCAN single point, 19 runs: from 5 s (4 atoms, 8×8×8 k-mesh, light settings) to 54 s (16 atoms, 128 k-points, spin-polarised, light settings) on 4 vCPUs, summing to 5.7 min.", "r²SCAN relaxation, 4 runs (4 atoms): from 6 s (9×9×9 k-mesh, 4 steps) to 20 s (16×16×16 k-mesh, 4 steps) on 4 vCPUs, summing to 60 s.", "r²SCAN single point (4 atoms, 8×8×8 k-mesh, spin-polarised, light settings): 11 s on 4 vCPUs (AMD EPYC).", "r²SCAN single point with band energies (4 atoms, 9×9×9 k-mesh, bands at 132 k-points): 6 s on 4 vCPUs (AMD EPYC).", "r²SCAN single point with density of states (4 atoms, 14×14×14 k-mesh): 11 s on 4 vCPUs (Intel Xeon).", "r²SCAN+SOC single point with density of states (4 atoms, 14×14×14 k-mesh): 9 s on 16 vCPUs (AMD EPYC).", "Together these used 32 vCPU-minutes."]}}